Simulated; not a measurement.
{"formula": "Rb2K2HgBi2", "space_group": "R-3m", "property": "refractive index and optical absorption", "method": {"name": "r²SCAN+rVV10 by independent particles, moved to HSE06's gap, without excitons, local fields, phonons or spin–orbit coupling", "program": "dft", "known_error": "In our test on PbTe, whose gap spin–orbit coupling nearly closes, this method falsely made it a solar cell of 28% efficiency."}, "notes": ["If p, d or f levels of Hg and Bi form a band edge, spin–orbit coupling mixes them, which can brighten a weak or forbidden transition, though not one that parity forbids, and can shrink the spread between polarisations.", "The onsets share the error of HSE06's gap. In our tests on 56 compounds of Tl, Pb or Bi, HSE06 without spin–orbit coupling missed the measured gap by 0.5 eV on average, and was usually too wide.", "The remaining notes are on the crystal's structure and ground state.", "The ground state's two gaps alone don't show whether spin–orbit coupling has inverted the bands.", "Without spin–orbit coupling, the gap in r²SCAN+rVV10 of a compound of Pb, Bi or Po can be far wider than the real one, as it is in PbTe and Bi₂Te₃.", "With spin–orbit coupling a gap in r²SCAN+rVV10 is usually too narrow, unless the bands are inverted, so it needn't be nearer the real one than the gap without."], "caution": "Some of these results are doubtful; see the notes after them.", "values": {"refractive_index_at_long_wavelengths": 2.61, "electronic_permittivity": 6.79, "refractive_index_at_589_nm": 3.96, "refractive_index_at_589_nm_by_polarisation": {"across c": 2.56, "along c": 5.83}, "birefringence_at_long_wavelengths": 0.893, "birefringence_at_589_nm": 3.27, "abbe_number": null, "onset_of_direct_absorption_at_1_per_μm_eV": 1.51, "onset_above_band_gap_eV": 0.58, "onset_of_direct_absorption_at_10_per_μm_eV": 2.05, "direct_absorption_at_589_nm_per_μm": 14, "efficiency_of_an_ideal_solar_cell_0.5_μm_thick_by_direct_absorption_percent": 18.9}, "structure": {"cell": {"a": 6.185, "c": 30.037}, "sites": [["Rb", "6c", 0, 0, 0.3806], ["K", "6c", 0, 0, 0.2085], ["Hg", "3a", 0, 0, 0], ["Bi", "6c", 0, 0, 0.0914]], "relaxed_in": "r²SCAN+rVV10", "starting_structure": "a calculated one from the Open Quantum Materials Database"}, "ground_state": {"method": "r²SCAN+rVV10", "program": "dft", "energy_above_hull_meV_per_atom": 5, "magnetic_order": "none"}, "notes_on_the_results": {"notes": ["Spin–orbit coupling takes much of HSE06's least direct gap, so this spectrum, which lacks it, may be far from the real one.", "Every transition is moved up by 0.22 eV, which makes the least direct gap 1.03 eV, as in HSE06. The band gap in HSE06 is 0.93 eV, and without phonons nothing is absorbed between the two.", "The transition across r²SCAN+rVV10's least direct gap, at Γ, is forbidden or nearly so: its Kane energy 2|p|²/m is under 0.01 eV. The first transition at that point whose mean Kane energy is 1 eV or more lies 0.48 eV higher.", "Direct absorption that is under 1 per μm, but can still matter in a thick piece, begins at the least direct gap of 1.03 eV.", "Some polarisation reaches 1 per μm at 1.49 eV, and at 1.62 eV all of them do, a spread of 0.13 eV. By axis, it is first reached at 1.49 eV across c and 1.62 eV along c.", "Up to 8 eV, the mean ε₂, smoothed by 0.1 eV, has peaks of 12 at 2.6 eV, 8.6 at 3.4 eV and 3.0 at 5.9 eV.", "Light of 589 nm lies above the direct gap, so the index there is the real part of a complex one, which we haven't tested and which can change fast with the wavelength. The mean index doesn't rise from 656 nm to 486, where it is 3.42 and 3.17, so it has no Abbe number.", "Sunlight (AM1.5G) offers 51.7 mA/cm² above the band gap of 0.93 eV, of which a film 500 nm thick on a mirror, with no reflection at its front, absorbs 32.5 by direct transitions. With only the radiative loss of a perfect absorber with that gap, a film's efficiency would be 18.9%.", "Spin–orbit coupling, which is left out, narrows the least direct gap by 0.47 eV, and may move the onsets by as much. A solar cell's efficiency could be far from this one.", "Spin–orbit coupling may invert these bands, which would make this spectrum's edge false."]}, "run_times": {"this_property": ["HSE06 single point with band energies (7 atoms, 49 k-points, bands at 4 k-points): 21 s on 16 vCPUs (AMD EPYC).", "r²SCAN+rVV10 single point with independent-particle optics (7 atoms, 108 k-points, 98 bands, k·p interpolation between the k-points): 42 s on 4 vCPUs (AMD EPYC).", "r²SCAN+rVV10 single point with independent-particle optics (7 atoms, 108 k-points, 1 k-point for the optics, 14 empty bands): 25 s on 4 vCPUs (AMD EPYC).", "Together these used 10 vCPU-minutes."]}}